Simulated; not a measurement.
{"series": "Core levels after a step on bare Ru(0001): MF₆ dissociates at its bond to F", "what_changes": "the central atom M", "about": "These values are gathered from the members' own records, and the series may have further members that aren't given here. A pair of members is compared in the methods that have both. The methods disagree on it if two put it in opposite orders, each by more than any stated margin, and it's otherwise too close to tell if one is within that margin. Signs are counted likewise. A percentage is null where the mean size is within the margin. Agreement between methods doesn't show that they're right.", "quantities": [{"quantity": "F 1s binding energy from the Fermi level, in eV", "methods_and_checks": ["Plane-wave PAW DFT in VASP 6.6.1, as the difference of total energies with and without a core hole, corrected on a surface for the hole's periodic images. Each functional takes the same structure, which r²SCAN+rVV10 in our DFT code relaxed, mostly from a learned potential's proposal. Each element's binding energies are tied to one measured line, so the functionals' agreement on their size shows little, and it's their changes between members that test them. The runs have a frozen core, and on our test molecules r²SCAN's 2p shifts of Al, Si, P and S were on average 6 to 7% larger than all-electron PySCF's, by up to 0.6 eV, and some metals' were off by as large a share or more. A small shift whose initial- and final-state parts nearly cancel can be off by a larger one. A member with unlike atoms of an element gives the sort that its note names. Unless the quantity names an element, that atom can be of another element from one member to the next, as the one that binds comes first. Outside metals each face has its own zero, its vacuum level, so a change of binding energy between faces includes that of their potentials, and spectra wouldn't show it as it stands. Members can differ in their site and coverage, and their own records have the known errors."], "members": [{"member": "Mo", "note": "1s of F, bonded to 3 Ru of the surface; its sort is unchecked against measurements", "r²SCAN": 683.17, "RPBE": 683.21, "PBEsol": 683.33}, {"member": "W", "note": "1s of F, bonded to 3 Ru of the surface; its sort is unchecked against measurements", "r²SCAN": 683.12, "RPBE": 683.15, "PBEsol": 683.27}], "agreement": {"margin": 0.1, "all methods": {"on_each_member's_sign": {"agree": 2, "disagree": 0}, "on_each_pair's_order": {"agree": 0, "disagree": 0, "too_close_to_tell": 1}}, "RPBE against r²SCAN": {"on_each_member's_sign": {"agree": 2, "disagree": 0}, "on_each_pair's_order": {"agree": 0, "disagree": 0, "too_close_to_tell": 1}, "mean_difference": 0.035, "mean_absolute_difference_as_percent_of_the_mean_size": 0.0, "mean_absolute_difference_in_changes_between_members_as_percent_of_their_mean_size": null}, "PBEsol against r²SCAN": {"on_each_member's_sign": {"agree": 2, "disagree": 0}, "on_each_pair's_order": {"agree": 0, "disagree": 0, "too_close_to_tell": 1}, "mean_difference": 0.155, "mean_absolute_difference_as_percent_of_the_mean_size": 0.0, "mean_absolute_difference_in_changes_between_members_as_percent_of_their_mean_size": null}}}, {"quantity": "shift from the substrate's own line, of a surface atom that the species has changed, in eV", "methods_and_checks": ["Plane-wave PAW DFT in VASP 6.6.1, as the difference of total energies with and without a core hole, corrected on a surface for the hole's periodic images. Each functional takes the same structure, which r²SCAN+rVV10 in our DFT code relaxed, mostly from a learned potential's proposal. Each element's binding energies are tied to one measured line, so the functionals' agreement on their size shows little, and it's their changes between members that test them. The runs have a frozen core, and on our test molecules r²SCAN's 2p shifts of Al, Si, P and S were on average 6 to 7% larger than all-electron PySCF's, by up to 0.6 eV, and some metals' were off by as large a share or more. A small shift whose initial- and final-state parts nearly cancel can be off by a larger one. A member with unlike atoms of an element gives the sort that its note names. Unless the quantity names an element, that atom can be of another element from one member to the next, as the one that binds comes first. Outside metals each face has its own zero, its vacuum level, so a change of binding energy between faces includes that of their potentials, and spectra wouldn't show it as it stands. Members can differ in their site and coverage, and their own records have the known errors."], "members": [{"member": "Mo", "note": "3d5/2 of surface Ru bonded to 9 Ru, and to F of the species; its sort is unchecked against measurements", "r²SCAN": -0.22, "RPBE": -0.22, "PBEsol": -0.19}, {"member": "W", "note": "3d5/2 of surface Ru bonded to 9 Ru, and to F of the species; its sort is unchecked against measurements", "r²SCAN": -0.24, "RPBE": -0.23, "PBEsol": -0.2}], "agreement": {"margin": 0.1, "all methods": {"on_each_member's_sign": {"agree": 2, "disagree": 0}, "on_each_pair's_order": {"agree": 0, "disagree": 0, "too_close_to_tell": 1}}, "RPBE against r²SCAN": {"on_each_member's_sign": {"agree": 2, "disagree": 0}, "on_each_pair's_order": {"agree": 0, "disagree": 0, "too_close_to_tell": 1}, "mean_difference": 0.005, "mean_absolute_difference_as_percent_of_the_mean_size": 2.2, "mean_absolute_difference_in_changes_between_members_as_percent_of_their_mean_size": null}, "PBEsol against r²SCAN": {"on_each_member's_sign": {"agree": 2, "disagree": 0}, "on_each_pair's_order": {"agree": 0, "disagree": 0, "too_close_to_tell": 1}, "mean_difference": 0.035, "mean_absolute_difference_as_percent_of_the_mean_size": 15.2, "mean_absolute_difference_in_changes_between_members_as_percent_of_their_mean_size": null}}}]}